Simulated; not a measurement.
{"formula": "Ag5AuSe3", "space_group": "P-1", "property": "relaxed structure and formation energy", "method": {"name": "r²SCAN", "program": "dft", "known_error": "On compounds other than oxides and halides in our tests, it missed measured formation enthalpies by 0.06 eV per atom and volumes by 1.6% on average. Its competing phases and elements may have used any of our builds. Put on one zero, their energies agreed within 0.13 meV per atom in nine of ten, but about one magnetic run in fifty ended in another state."}, "notes": ["The values with spin–orbit coupling rest on a further run, with no atom moved. All the others leave it out.", "The hull is built from a list of measured and predicted phases of these elements, in the same method. Most of those were relaxed by a learned potential and then loosely by DFT, which in a few left the potential's cell as it was.", "In our tests the cohesive energies of 22 transition metals missed by 0.4 eV per atom on average, and a compound carries its elements' errors in proportion.", "A label such as Ag1 counts that element's sites, in the structure's order.", "The formation energy is relative to fcc Ag, fcc Au and trigonal Se.", "Our list of phases has no other structure of this formula, so none was compared.", "r²SCAN puts Cu's and Ag's filled d levels too high, so such a compound's gap is typically 0.6 to 1.1 eV too narrow, and can close."], "caution": "Some of these results are doubtful; see the notes after them.", "structure": {"cell": {"a": 6.141, "b": 7.908, "c": 9.223, "alpha": 108.57, "beta": 94.65, "gamma": 109.69}, "sites": [["Ag", "2i", 0.0466, 0.6114, 0.397], ["Ag", "2i", 0.0673, 0.6538, 0.9392], ["Ag", "2i", 0.2453, 0.9677, 0.2532], ["Ag", "2i", 0.3916, 0.3204, 0.5318], ["Ag", "2i", 0.3894, 0.2966, 0.005], ["Au", "2i", 0.1103, 0.8594, 0.7098], ["Se", "1a", 0, 0, 0], ["Se", "1b", 0, 0, 0.5], ["Se", "2i", 0.3463, 0.6562, 0.1999], ["Se", "2i", 0.3851, 0.6818, 0.712]], "relaxed_in": "r²SCAN", "before_relaxation": {"source": "a calculated one from the Alexandria database", "space_group": "P-1", "cell": {"a": 6.192, "b": 7.965, "c": 9.327, "alpha": 108.3, "beta": 94.74, "gamma": 109.79}, "sites": [["Ag", "2i", 0.0473, 0.6141, 0.3967], ["Ag", "2i", 0.0665, 0.6533, 0.9377], ["Ag", "2i", 0.2407, 0.9645, 0.2531], ["Ag", "2i", 0.3935, 0.3204, 0.5341], ["Ag", "2i", 0.3962, 0.2992, 0.011], ["Au", "2i", 0.1058, 0.8578, 0.7117], ["Se", "1a", 0, 0, 0], ["Se", "1b", 0, 0, 0.5], ["Se", "2i", 0.3468, 0.6563, 0.1986], ["Se", "2i", 0.3851, 0.6813, 0.709]]}}, "values": {"formation_energy_eV_per_atom": -0.044, "energy_above_hull_meV_per_atom": 99, "cohesive_energy_eV_per_atom": 2.86, "band_gap_eV": 0.0, "states_at_fermi_level_per_eV_per_atom": 0.03, "unenhanced_sommerfeld_coefficient_mJ_per_K2_per_mol_of_atoms": 0.08, "density_g_per_cm3": 8.27, "volume_Å3_per_atom": 21.71, "magnetic_order": "none", "formation_energy_with_spin_orbit_eV_per_atom": -0.036, "band_gap_with_spin_orbit_eV": 0.0, "states_at_fermi_level_with_spin_orbit_per_eV_per_atom": 0.03, "dimensions_of_bonding": 3, "is_polar": false, "nearest_neighbours_Å": {"Au–Se": 2.54, "Ag–Se": 2.62}, "neighbours": {"Ag1": "4 Se (2 at 2.71, 1 at 3.03 and 1 at 3.21 Å), 2 Au at 2.83 and 3.29 Å and 5 Ag at 2.94 to 3.39 Å [AgSe₄ tetrahedron, uneven bonds, angles 98 to 121°]", "Ag2": "4 Se at 2.72 to 2.99 Å, 5 Ag at 2.90 to 3.20 Å and 1 Au at 3.03 Å [AgSe₄ tetrahedron, angles 100 to 117°]", "Ag3": "4 Se at 2.65 to 2.83 Å, 3 Ag (1 at 2.93, 1 at 2.97 and 1 at 3.39 Å) and 1 Au at 2.93 Å [AgSe₄ tetrahedron, angles 88 to 118°]", "Ag4": "4 Se (1 at 2.73, 2 at 2.76 and 1 at 2.83 Å), 4 Ag at 2.93 to 3.28 Å and 1 Au at 3.23 Å", "Ag5": "4 Se at 2.62 to 2.95 Å, 3 Ag (1 at 3.02, 1 at 3.08 and 1 at 3.20 Å) and 1 Au at 3.40 Å", "Au": "3 Se (1 at 2.54, 1 at 2.67 and 1 at 2.79 Å) and 6 Ag at 2.83 to 3.40 Å", "Se1": "6 Ag (2 at 2.71, 2 at 2.79 and 2 at 2.80 Å) and 2 Au at 2.79 Å", "Se2": "2 Au at 2.67 Å and 6 Ag (2 at 2.76, 2 at 2.82 and 2 at 3.03 Å)", "Se3": "7 Ag at 2.62 to 2.95 Å", "Se4": "1 Au at 2.54 Å and 7 Ag at 2.71 to 3.21 Å"}, "lowest_mixture_of_other_formulas": [{"formula": "Ag3AuSe2", "space_group": "I4_132", "share_of_atoms": 0.667, "formation_energy_eV_per_atom": -0.148, "structure_is_from": "the Materials Project"}, {"formula": "Ag2Se", "space_group": "P2_12_12_1", "share_of_atoms": 0.333, "formation_energy_eV_per_atom": -0.132, "structure_is_from": "the Materials Project"}], "energy_above_that_mixture_meV_per_atom": 99}, "notes_on_the_results": {"notes": ["DFT reaches this structure both by itself and after a learned potential has taken the relaxation's first steps. No distortion of lower symmetry was looked for, except any that an order of spins or orbitals brings, so the crystal may be unstable against one.", "The states at the Fermi level are averaged over about 0.1 eV. Its bands overlap so little that this average may be what gives it most of them, so they and the Sommerfeld coefficient are only rough.", "Through its 4 Se, each Ag shares edges with 4 to 5 Ag and 0 to 1 Au, and corners with 13 to 14 Ag (Ag–Se–Ag 83 to 180°) and 1 to 4 Au. Through its 3 Se, Au shares edges with 3 Ag, and corners with 13 Ag and 2 Au (Au–Se–Au 180°).", "No lower state came from starting with parallel spins.", "Any gap is under 0.05 eV, as the valence and conduction bands touch or nearly do. They are at most 0.01 eV apart.", "With spin–orbit coupling any gap is at most 0.01 eV."]}, "run_times": {"relaxation_and_ground_state": ["The learned potential PET-MAD, first guess at the structure, which DFT may not use (18 atoms): 19 s on 4 vCPUs (Intel Xeon).", "r²SCAN single point, 8 runs (18 atoms): from 16 s (96 k-points, light settings) to 58 s (240 k-points) on 16 vCPUs (Intel Xeon), summing to 4.1 min.", "r²SCAN relaxation, 2 runs (18 atoms): 16 s (36 k-points, 5 steps) and 34 s (60 k-points, 6 steps) on 16 vCPUs.", "r²SCAN single point with band energies, 3 runs (18 atoms, 60 k-points): from 17 s (bands at 30 k-points) to 55 s (bands at 216 k-points) on 16 vCPUs (Intel Xeon), summing to 95 s.", "r²SCAN single point with density of states (18 atoms, 60 k-points, 480-point k-mesh for the density of states): 81 s on 16 vCPUs (Intel Xeon).", "r²SCAN+SOC single point with density of states (18 atoms, 60 k-points, 480-point k-mesh for the density of states): 25 min on 16 vCPUs (Intel Xeon).", "r²SCAN+SOC single point with band energies (18 atoms, 60 k-points, bands at 16 k-points): 55 s on 16 vCPUs (Intel Xeon).", "Together these used 9.0 vCPU-hours."]}}